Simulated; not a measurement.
{"formula": "Y(SeO4)F", "space_group": "C2/m", "property": "vacancy", "of": {"defect": "F vacancy", "charge": 0}, "method": {"name": "r²SCAN supercell, relaxed in a fixed cell", "program": "dft", "known_error": "In 25 pure metals the vacancy's energy was 0.3 eV from the measured one on average and up to 1.1 eV off, and five vacancies other than O's in compounds with a gap were 0.2 to 1.1 eV too low; no alloy or metallic compound was checked, and of magnetic compounds only two oxides, whose O vacancies were 0.3 and 0.9 eV too high."}, "notes": ["It is in a supercell of 112 atoms that repeats every 12.0 Å.", "In the compound the chemical potential of F is at most its element's, and wherever it is lower, the vacancy costs less by as much.", "Only the neutral defect was calculated, though in a crystal with a gap a charged one may cost less.", "The remaining notes are on the crystal's structure and ground state.", "The gap in r²SCAN is typically 20 to 30% too narrow, by our tests."], "structure": {"cell": {"a": 9.065, "b": 7.114, "c": 6.657, "beta": 106.1}, "sites": [["Y", "4i", 0.2053, 0, 0.1199], ["Se", "4i", 0.35, 0, 0.7188], ["O", "4i", 0.2392, 0, 0.4824], ["O", "4i", 0.469, 0, 0.2686], ["O", "8j", 0.1922, 0.3228, 0.1438], ["F", "4i", 0.0226, 0, 0.8258]], "relaxed_in": "r²SCAN", "starting_structure": "a calculated one from the Alexandria database"}, "values": {"formation_energy_with_its_atom_put_in_its_element_eV": 5.01, "the_same_with_no_atom_moved_eV": 6.53, "element_as": "F₂ molecules", "change_of_net_moment_muB": 1.0}, "ground_state": {"method": "r²SCAN", "program": "dft", "energy_above_hull_meV_per_atom": 0, "magnetic_order": "none"}, "notes_on_the_results": {"notes": ["Relaxing moves the nearest atoms: 2 Y by 0.22 Å outwards; 1 F by 1.06 Å inwards. The distances that shorten by 0.4 Å or more, to under 3.6 Å, are 1 O–Se from 3.52 to 3.06 Å, 1 O–O from 3.77 to 3.25 Å and 3 F–O from 4.29 to 3.46 Å.", "The crystal's gap in r²SCAN is 5.06 eV, and the vacancy leaves 6.0 electrons in it, about 0.6 eV above the valence band (from 0.3 to 0.9 eV in this cell), and 1.0 electrons in it, about 2.9 eV above the valence band, and 1.0 empty states in it, about 4.6 eV above the valence band. Further filled levels lie up to about 0.1 eV above the valence band.", "A learned potential (PET-OMat) gave DFT its first guess, and found no other low minimum by pushing the atoms around this vacancy. DFT also started from the undistorted crystal, and that gave the form that counts. Also relaxed: the same site from its first guess, 0.17 eV higher (its largest move is F's 0.90 Å and its highest filled level lies about 3.2 eV above the valence band)."]}, "run_times": {"this_property": ["The learned potential PET-OMat, relaxations of a supercell with a vacancy (111 atoms, 1 defect position): 4.9 min on 16 vCPUs (AMD EPYC).", "r²SCAN relaxation in a fixed cell, 5 runs (4 k-points): from 36 s (112 atoms, 6 steps) to 1.9 min (111 atoms, spin-polarised, 12 steps) on 16 vCPUs (AMD EPYC), summing to 6.8 min.", "r²SCAN single point, 9 runs (111 atoms, spin-polarised): from 30 s (4 k-points) to 84 s (12 k-points) on 16 vCPUs (AMD EPYC), summing to 6.2 min.", "r²SCAN single point, 2 runs (14 atoms): 8 s (32 k-points) and 12 s (96 k-points) on 4 vCPUs (AMD EPYC).", "Together these used 4.8 vCPU-hours.", "Its runs, timed or not, include those on the perfect crystal, but not any shared ones behind its element's energy."]}}